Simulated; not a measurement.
{"series": "HfO2 with 1 X on cation sites, 1 anion vacancy and 1 uncompensated anion vacancy, in a cell of 32 formula units, stress-free", "what_changes": "the element X", "about": "These values are gathered from the members' own records, and the series may have further members that aren't given here. A pair of members is compared in the methods that have both. The methods disagree on it if two put it in opposite orders, each by more than any stated margin, and it's otherwise too close to tell if one is within that margin. Signs are counted likewise. A percentage is null where the mean size is within the margin. Agreement between methods doesn't show that they're right.", "quantities": [{"quantity": "the monoclinic (P2₁/c) phase's energy over the polar phase's, in meV per formula unit", "methods_and_checks": ["DFT, from structures that the learned potential PET-MAD proposed. Each semilocal functional has its own relaxations, and any other method is a single point on those of r²SCAN+rVV10. The nearest checks against measurements follow, for r²SCAN+rVV10. The tetragonal phase's energy over the monoclinic's at 0 K, against the heats of that change in hot HfO2 and ZrO2: 28% too high on 2 values (mark 30%); the change is 98% off. This missed our marks. Whether the dopants with which one lab found a high remanent polarisation (Y, La, Sr, Ba, Nd, Sm and Er) favour polar over monoclinic HfO2, at 6.25%, more than those with a low one (Al, Ga, In, Mg, Co and Ni): 42 of 42 pairs go the right way. This met our marks. The order within either group wasn't tested. Which way HfO2's phases move with more Y, Sr, Ba, Mg or Ce, against experiment: 5 of 6 go the right way. This met our marks. The wrong one is Mg's."], "members": [{"member": "Mg", "r²SCAN+rVV10": -37.7, "r²SCAN": -54.3, "PBEsol": -53.0, "LDA": -42.0, "HSE06": -62.3}, {"member": "Ca", "r²SCAN+rVV10": -32.0, "r²SCAN": -49.0, "PBEsol": -48.4, "LDA": -37.3, "HSE06": -57.7}, {"member": "Sr", "r²SCAN+rVV10": -27.6, "r²SCAN": -43.9, "PBEsol": -42.3, "LDA": -31.1, "HSE06": -51.5}], "agreement": {"margin": 2.0, "all methods": {"on_each_member's_sign": {"agree": 3, "disagree": 0}, "on_each_pair's_order": {"agree": 3, "disagree": 0}}, "r²SCAN against r²SCAN+rVV10": {"on_each_member's_sign": {"agree": 3, "disagree": 0}, "on_each_pair's_order": {"agree": 3, "disagree": 0}, "mean_difference": -16.6, "mean_absolute_difference_as_percent_of_the_mean_size": 51.3, "mean_absolute_difference_in_changes_between_members_as_percent_of_their_mean_size": 6.9}, "PBEsol against r²SCAN+rVV10": {"on_each_member's_sign": {"agree": 3, "disagree": 0}, "on_each_pair's_order": {"agree": 3, "disagree": 0}, "mean_difference": -15.5, "mean_absolute_difference_as_percent_of_the_mean_size": 47.7, "mean_absolute_difference_in_changes_between_members_as_percent_of_their_mean_size": 16.8}, "LDA against r²SCAN+rVV10": {"on_each_member's_sign": {"agree": 3, "disagree": 0}, "on_each_pair's_order": {"agree": 3, "disagree": 0}, "mean_difference": -4.37, "mean_absolute_difference_as_percent_of_the_mean_size": 13.5, "mean_absolute_difference_in_changes_between_members_as_percent_of_their_mean_size": 17.8}, "HSE06 against r²SCAN+rVV10": {"on_each_member's_sign": {"agree": 3, "disagree": 0}, "on_each_pair's_order": {"agree": 3, "disagree": 0}, "mean_difference": -24.7, "mean_absolute_difference_as_percent_of_the_mean_size": 76.3, "mean_absolute_difference_in_changes_between_members_as_percent_of_their_mean_size": 17.8}}}, {"quantity": "the tetragonal (P4₂/nmc) phase's energy over the polar phase's, in meV per formula unit", "methods_and_checks": ["DFT, from structures that the learned potential PET-MAD proposed. Each semilocal functional has its own relaxations, and any other method is a single point on those of r²SCAN+rVV10. The nearest checks against measurements follow, for r²SCAN+rVV10. The tetragonal phase's energy over the monoclinic's at 0 K, against the heats of that change in hot HfO2 and ZrO2: 28% too high on 2 values (mark 30%); the change is 98% off. This missed our marks. Whether the dopants with which one lab found a high remanent polarisation (Y, La, Sr, Ba, Nd, Sm and Er) favour polar over monoclinic HfO2, at 6.25%, more than those with a low one (Al, Ga, In, Mg, Co and Ni): 42 of 42 pairs go the right way. This met our marks. The order within either group wasn't tested. Which way HfO2's phases move with more Y, Sr, Ba, Mg or Ce, against experiment: 5 of 6 go the right way. This met our marks. The wrong one is Mg's."], "members": [{"member": "Mg", "note": "Its own record lists a doubt. The cell that is listed as tetragonal is so only on average. It has distorted with the cell's own period, and only 69% of the Hf and Zr that could have eight bonds keep them. An undistorted tetragonal phase would lie higher.", "r²SCAN+rVV10": 56.8, "r²SCAN": 52.9, "PBEsol": 52.4, "LDA": 46.0, "HSE06": 53.1}, {"member": "Ca", "note": "Its own record lists a doubt. The cell that is listed as tetragonal is so only on average. It has distorted with the cell's own period, and only 43% of the Hf and Zr that could have eight bonds keep them. An undistorted tetragonal phase would lie higher.", "r²SCAN+rVV10": 50.5, "r²SCAN": 50.6, "PBEsol": 46.4, "LDA": 42.3, "HSE06": 46.0}, {"member": "Sr", "note": "Its own record lists a doubt. The cell that is listed as tetragonal is so only on average. It has distorted with the cell's own period, and only 34% of the Hf and Zr that could have eight bonds keep them. An undistorted tetragonal phase would lie higher.", "r²SCAN+rVV10": 45.2, "r²SCAN": 45.9, "PBEsol": 41.0, "LDA": 36.4, "HSE06": 41.0}], "agreement": {"margin": 2.0, "all methods": {"on_each_member's_sign": {"agree": 3, "disagree": 0}, "on_each_pair's_order": {"agree": 3, "disagree": 0}}, "r²SCAN against r²SCAN+rVV10": {"on_each_member's_sign": {"agree": 3, "disagree": 0}, "on_each_pair's_order": {"agree": 3, "disagree": 0}, "mean_difference": -1.03, "mean_absolute_difference_as_percent_of_the_mean_size": 3.1, "mean_absolute_difference_in_changes_between_members_as_percent_of_their_mean_size": 39.7}, "PBEsol against r²SCAN+rVV10": {"on_each_member's_sign": {"agree": 3, "disagree": 0}, "on_each_pair's_order": {"agree": 3, "disagree": 0}, "mean_difference": -4.23, "mean_absolute_difference_as_percent_of_the_mean_size": 8.3, "mean_absolute_difference_in_changes_between_members_as_percent_of_their_mean_size": 2.6}, "LDA against r²SCAN+rVV10": {"on_each_member's_sign": {"agree": 3, "disagree": 0}, "on_each_pair's_order": {"agree": 3, "disagree": 0}, "mean_difference": -9.27, "mean_absolute_difference_as_percent_of_the_mean_size": 18.2, "mean_absolute_difference_in_changes_between_members_as_percent_of_their_mean_size": 22.4}, "HSE06 against r²SCAN+rVV10": {"on_each_member's_sign": {"agree": 3, "disagree": 0}, "on_each_pair's_order": {"agree": 3, "disagree": 0}, "mean_difference": -4.13, "mean_absolute_difference_as_percent_of_the_mean_size": 8.1, "mean_absolute_difference_in_changes_between_members_as_percent_of_their_mean_size": 6.9}}}, {"quantity": "the polar phase's gap, in eV", "methods_and_checks": ["DFT, from structures that the learned potential PET-MAD proposed. Each semilocal functional has its own relaxations, and any other method is a single point on those of r²SCAN+rVV10. The gap counts a defect's level. The nearest checks against measurements follow. The HSE06 gap, against a film of Hf0.5Zr0.5O2: 6% too high on 1 value (mark 10%). This met our marks."], "members": [{"member": "Mg", "r²SCAN+rVV10": 2.01, "r²SCAN": 2.07, "PBEsol": 1.73, "LDA": 1.65, "HSE06": 2.71}, {"member": "Ca", "r²SCAN+rVV10": 1.85, "r²SCAN": 1.9, "PBEsol": 1.59, "LDA": 1.49, "HSE06": 2.52}, {"member": "Sr", "r²SCAN+rVV10": 1.96, "r²SCAN": 1.97, "PBEsol": 1.63, "LDA": 1.54, "HSE06": 2.62}], "agreement": {"margin": 0.03, "all methods": {"on_each_member's_sign": {"agree": 3, "disagree": 0}, "on_each_pair's_order": {"agree": 3, "disagree": 0}}, "r²SCAN against r²SCAN+rVV10": {"on_each_member's_sign": {"agree": 3, "disagree": 0}, "on_each_pair's_order": {"agree": 3, "disagree": 0}, "mean_difference": 0.04, "mean_absolute_difference_as_percent_of_the_mean_size": 2.1, "mean_absolute_difference_in_changes_between_members_as_percent_of_their_mean_size": 31.3}, "PBEsol against r²SCAN+rVV10": {"on_each_member's_sign": {"agree": 3, "disagree": 0}, "on_each_pair's_order": {"agree": 3, "disagree": 0}, "mean_difference": -0.29, "mean_absolute_difference_as_percent_of_the_mean_size": 14.9, "mean_absolute_difference_in_changes_between_members_as_percent_of_their_mean_size": 43.8}, "LDA against r²SCAN+rVV10": {"on_each_member's_sign": {"agree": 3, "disagree": 0}, "on_each_pair's_order": {"agree": 3, "disagree": 0}, "mean_difference": -0.38, "mean_absolute_difference_as_percent_of_the_mean_size": 19.6, "mean_absolute_difference_in_changes_between_members_as_percent_of_their_mean_size": 37.5}, "HSE06 against r²SCAN+rVV10": {"on_each_member's_sign": {"agree": 3, "disagree": 0}, "on_each_pair's_order": {"agree": 3, "disagree": 0}, "mean_difference": 0.677, "mean_absolute_difference_as_percent_of_the_mean_size": 34.9, "mean_absolute_difference_in_changes_between_members_as_percent_of_their_mean_size": 25.0}}}, {"quantity": "the barrier to uniform reversal by the tetragonal structure, in meV per formula unit", "methods_and_checks": ["DFT, from structures that the learned potential PET-MAD proposed. Each semilocal functional has its own relaxations, and any other method is a single point on those of r²SCAN+rVV10. A barrier is its top over the starting state, so it leaves out the larger climb from any lower structure on the way. Barriers have no measured values. The nearest checks against measurements follow, for r²SCAN+rVV10. The steepest slope of a uniform reversal's energy against its polarisation, on the route where it's least, against the coercive fields along c of (111) HfO2 films with Ce, Y or Zr: 7.7 times as large on 5 values (mark 50%). This missed our marks. Films switch by nuclei and moving walls."], "members": [{"member": "Mg", "note": "Its own record lists a doubt. In PBEsol the band by the tetragonal structure settled on another way than in r²SCAN+rVV10, so its top (71.7 meV per formula unit) isn't counted as this route's barrier.", "r²SCAN+rVV10": 74.0, "r²SCAN": 73.3, "LDA": 69.1, "HSE06": 67.9}, {"member": "Ca", "r²SCAN+rVV10": 73.2, "r²SCAN": 72.6, "PBEsol": 68.5, "LDA": 67.1, "HSE06": 67.3}, {"member": "Sr", "r²SCAN+rVV10": 74.4, "r²SCAN": 69.6, "PBEsol": 68.8, "LDA": 73.1, "HSE06": 65.0}], "agreement": {"margin": 2.0, "all methods": {"on_each_member's_sign": {"agree": 3, "disagree": 0}, "on_each_pair's_order": {"agree": 0, "disagree": 2, "too_close_to_tell": 1}}, "r²SCAN against r²SCAN+rVV10": {"on_each_member's_sign": {"agree": 3, "disagree": 0}, "on_each_pair's_order": {"agree": 0, "disagree": 0, "too_close_to_tell": 3}, "mean_difference": -2.03, "mean_absolute_difference_as_percent_of_the_mean_size": 2.8, "mean_absolute_difference_in_changes_between_members_as_percent_of_their_mean_size": null}, "LDA against r²SCAN+rVV10": {"on_each_member's_sign": {"agree": 3, "disagree": 0}, "on_each_pair's_order": {"agree": 0, "disagree": 0, "too_close_to_tell": 3}, "mean_difference": -4.1, "mean_absolute_difference_as_percent_of_the_mean_size": 5.6, "mean_absolute_difference_in_changes_between_members_as_percent_of_their_mean_size": null}, "HSE06 against r²SCAN+rVV10": {"on_each_member's_sign": {"agree": 3, "disagree": 0}, "on_each_pair's_order": {"agree": 0, "disagree": 0, "too_close_to_tell": 3}, "mean_difference": -7.13, "mean_absolute_difference_as_percent_of_the_mean_size": 9.7, "mean_absolute_difference_in_changes_between_members_as_percent_of_their_mean_size": null}, "PBEsol against r²SCAN+rVV10": {"on_each_member's_sign": {"agree": 2, "disagree": 0}, "on_each_pair's_order": {"agree": 0, "disagree": 0, "too_close_to_tell": 1}, "mean_difference": -5.15, "mean_absolute_difference_as_percent_of_the_mean_size": 7.0, "mean_absolute_difference_in_changes_between_members_as_percent_of_their_mean_size": null}}}, {"quantity": "the barrier to uniform reversal across the cation planes, in meV per formula unit", "methods_and_checks": ["DFT, from structures that the learned potential PET-MAD proposed. Each semilocal functional has its own relaxations, and any other method is a single point on those of r²SCAN+rVV10. A barrier is its top over the starting state, so it leaves out the larger climb from any lower structure on the way. Barriers have no measured values. The nearest checks against measurements follow, for r²SCAN+rVV10. The steepest slope of a uniform reversal's energy against its polarisation, on the route where it's least, against the coercive fields along c of (111) HfO2 films with Ce, Y or Zr: 7.7 times as large on 5 values (mark 50%). This missed our marks. Films switch by nuclei and moving walls."], "members": [{"member": "Mg", "r²SCAN+rVV10": 158.8, "r²SCAN": 171.4, "PBEsol": 158.1, "LDA": 153.0, "HSE06": 187.3}, {"member": "Ca", "r²SCAN+rVV10": 163.0, "r²SCAN": 176.6, "PBEsol": 161.9, "LDA": 156.6, "HSE06": 194.2}, {"member": "Sr", "r²SCAN+rVV10": 159.5, "r²SCAN": 172.6, "PBEsol": 158.3, "LDA": 153.3, "HSE06": 189.3}], "agreement": {"margin": 2.0, "all methods": {"on_each_member's_sign": {"agree": 3, "disagree": 0}, "on_each_pair's_order": {"agree": 2, "disagree": 0, "too_close_to_tell": 1}}, "r²SCAN against r²SCAN+rVV10": {"on_each_member's_sign": {"agree": 3, "disagree": 0}, "on_each_pair's_order": {"agree": 2, "disagree": 0, "too_close_to_tell": 1}, "mean_difference": 13.1, "mean_absolute_difference_as_percent_of_the_mean_size": 8.2, "mean_absolute_difference_in_changes_between_members_as_percent_of_their_mean_size": 23.8}, "PBEsol against r²SCAN+rVV10": {"on_each_member's_sign": {"agree": 3, "disagree": 0}, "on_each_pair's_order": {"agree": 2, "disagree": 0, "too_close_to_tell": 1}, "mean_difference": -1.0, "mean_absolute_difference_as_percent_of_the_mean_size": 0.6, "mean_absolute_difference_in_changes_between_members_as_percent_of_their_mean_size": 11.9}, "LDA against r²SCAN+rVV10": {"on_each_member's_sign": {"agree": 3, "disagree": 0}, "on_each_pair's_order": {"agree": 2, "disagree": 0, "too_close_to_tell": 1}, "mean_difference": -6.13, "mean_absolute_difference_as_percent_of_the_mean_size": 3.8, "mean_absolute_difference_in_changes_between_members_as_percent_of_their_mean_size": 14.3}, "HSE06 against r²SCAN+rVV10": {"on_each_member's_sign": {"agree": 3, "disagree": 0}, "on_each_pair's_order": {"agree": 2, "disagree": 0, "too_close_to_tell": 1}, "mean_difference": 29.8, "mean_absolute_difference_as_percent_of_the_mean_size": 18.6, "mean_absolute_difference_in_changes_between_members_as_percent_of_their_mean_size": 64.3}}}, {"quantity": "the barrier on the lowest free path found, in meV per formula unit", "methods_and_checks": ["DFT, from structures that the learned potential PET-MAD proposed. Each semilocal functional has its own relaxations, and any other method is a single point on those of r²SCAN+rVV10. A barrier is its top over the starting state, so it leaves out the larger climb from any lower structure on the way. On a free path the rows of atoms needn't reverse in step, so its barrier depends on the cell's size. The main method is r²SCAN+rVV10. The other methods have only the saddle that is highest in the main one. Barriers have no measured values. The nearest checks against measurements follow, for r²SCAN+rVV10. The steepest slope of a uniform reversal's energy against its polarisation, on the route where it's least, against the coercive fields along c of (111) HfO2 films with Ce, Y or Zr: 7.7 times as large on 5 values (mark 50%). This missed our marks. Films switch by nuclei and moving walls."], "members": [{"member": "Mg", "note": "Its own record lists a doubt. ", "r²SCAN+rVV10": 55.5, "r²SCAN": 59.8, "PBEsol": 54.2, "LDA": 53.6, "HSE06": 65.5}, {"member": "Ca", "r²SCAN+rVV10": 55.8, "r²SCAN": 59.9, "PBEsol": 54.3, "LDA": 53.9, "HSE06": 65.6}, {"member": "Sr", "note": "Its own record lists a doubt. ", "r²SCAN+rVV10": 54.8, "r²SCAN": 59.0, "PBEsol": 53.6, "LDA": 53.1, "HSE06": 64.9}], "agreement": {"margin": 2.0, "all methods": {"on_each_member's_sign": {"agree": 3, "disagree": 0}, "on_each_pair's_order": {"agree": 0, "disagree": 0, "too_close_to_tell": 3}}, "r²SCAN against r²SCAN+rVV10": {"on_each_member's_sign": {"agree": 3, "disagree": 0}, "on_each_pair's_order": {"agree": 0, "disagree": 0, "too_close_to_tell": 3}, "mean_difference": 4.2, "mean_absolute_difference_as_percent_of_the_mean_size": 7.6, "mean_absolute_difference_in_changes_between_members_as_percent_of_their_mean_size": null}, "PBEsol against r²SCAN+rVV10": {"on_each_member's_sign": {"agree": 3, "disagree": 0}, "on_each_pair's_order": {"agree": 0, "disagree": 0, "too_close_to_tell": 3}, "mean_difference": -1.33, "mean_absolute_difference_as_percent_of_the_mean_size": 2.4, "mean_absolute_difference_in_changes_between_members_as_percent_of_their_mean_size": null}, "LDA against r²SCAN+rVV10": {"on_each_member's_sign": {"agree": 3, "disagree": 0}, "on_each_pair's_order": {"agree": 0, "disagree": 0, "too_close_to_tell": 3}, "mean_difference": -1.83, "mean_absolute_difference_as_percent_of_the_mean_size": 3.3, "mean_absolute_difference_in_changes_between_members_as_percent_of_their_mean_size": null}, "HSE06 against r²SCAN+rVV10": {"on_each_member's_sign": {"agree": 3, "disagree": 0}, "on_each_pair's_order": {"agree": 0, "disagree": 0, "too_close_to_tell": 3}, "mean_difference": 9.97, "mean_absolute_difference_as_percent_of_the_mean_size": 18.0, "mean_absolute_difference_in_changes_between_members_as_percent_of_their_mean_size": null}}}, {"quantity": "the polarisation that reverses by the tetragonal structure, in μC/cm²", "methods_and_checks": ["DFT, from structures that the learned potential PET-MAD proposed. Each semilocal functional has its own relaxations, and any other method is a single point on those of r²SCAN+rVV10. The nearest checks against measurements follow, for r²SCAN+rVV10. The polarisation by the tetragonal route, against spontaneous ones inferred from Y-doped HfO2 films: 12% off on 3 values (mark 20%). This met our marks. That polarisation, against √3 times the remanent one of (111) HfO2 films with Ce, Y or Zr: 2.1 times as large on 5 values (mark 20%); the changes are 46% off; 2 of 2 go the right way. This missed our marks. A remanent value counts only the part of a film that is polar and switches."], "members": [{"member": "Mg", "r²SCAN+rVV10": 50.2, "r²SCAN": 48.4, "PBEsol": 50.6, "LDA": 52.9}, {"member": "Ca", "r²SCAN+rVV10": 49.6, "r²SCAN": 47.8, "PBEsol": 50.0, "LDA": 52.3}, {"member": "Sr", "r²SCAN+rVV10": 49.3, "r²SCAN": 47.5, "PBEsol": 49.7, "LDA": 51.9}], "agreement": {"margin": 0.3, "all methods": {"on_each_member's_sign": {"agree": 3, "disagree": 0}, "on_each_pair's_order": {"agree": 2, "disagree": 0, "too_close_to_tell": 1}}, "r²SCAN against r²SCAN+rVV10": {"on_each_member's_sign": {"agree": 3, "disagree": 0}, "on_each_pair's_order": {"agree": 2, "disagree": 0, "too_close_to_tell": 1}, "mean_difference": -1.8, "mean_absolute_difference_as_percent_of_the_mean_size": 3.6, "mean_absolute_difference_in_changes_between_members_as_percent_of_their_mean_size": 0.0}, "PBEsol against r²SCAN+rVV10": {"on_each_member's_sign": {"agree": 3, "disagree": 0}, "on_each_pair's_order": {"agree": 2, "disagree": 0, "too_close_to_tell": 1}, "mean_difference": 0.4, "mean_absolute_difference_as_percent_of_the_mean_size": 0.8, "mean_absolute_difference_in_changes_between_members_as_percent_of_their_mean_size": 0.0}, "LDA against r²SCAN+rVV10": {"on_each_member's_sign": {"agree": 3, "disagree": 0}, "on_each_pair's_order": {"agree": 2, "disagree": 0, "too_close_to_tell": 1}, "mean_difference": 2.67, "mean_absolute_difference_as_percent_of_the_mean_size": 5.4, "mean_absolute_difference_in_changes_between_members_as_percent_of_their_mean_size": 11.1}}}, {"quantity": "the polarisation that reverses across the cation planes, in μC/cm²", "methods_and_checks": ["DFT, from structures that the learned potential PET-MAD proposed. Each semilocal functional has its own relaxations, and any other method is a single point on those of r²SCAN+rVV10. The nearest checks against measurements follow, for r²SCAN+rVV10. The polarisation by the tetragonal route, against spontaneous ones inferred from Y-doped HfO2 films: 12% off on 3 values (mark 20%). This met our marks. That polarisation, against √3 times the remanent one of (111) HfO2 films with Ce, Y or Zr: 2.1 times as large on 5 values (mark 20%); the changes are 46% off; 2 of 2 go the right way. This missed our marks. A remanent value counts only the part of a film that is polar and switches."], "members": [{"member": "Mg", "r²SCAN+rVV10": 66.7, "r²SCAN": 68.0, "PBEsol": 66.4, "LDA": 66.2}, {"member": "Ca", "r²SCAN+rVV10": 66.5, "r²SCAN": 67.7, "PBEsol": 66.2, "LDA": 66.0}, {"member": "Sr", "r²SCAN+rVV10": 65.8, "r²SCAN": 67.1, "PBEsol": 65.7, "LDA": 65.4}], "agreement": {"margin": 0.3, "all methods": {"on_each_member's_sign": {"agree": 3, "disagree": 0}, "on_each_pair's_order": {"agree": 2, "disagree": 0, "too_close_to_tell": 1}}, "r²SCAN against r²SCAN+rVV10": {"on_each_member's_sign": {"agree": 3, "disagree": 0}, "on_each_pair's_order": {"agree": 2, "disagree": 0, "too_close_to_tell": 1}, "mean_difference": 1.27, "mean_absolute_difference_as_percent_of_the_mean_size": 1.9, "mean_absolute_difference_in_changes_between_members_as_percent_of_their_mean_size": 11.1}, "PBEsol against r²SCAN+rVV10": {"on_each_member's_sign": {"agree": 3, "disagree": 0}, "on_each_pair's_order": {"agree": 2, "disagree": 0, "too_close_to_tell": 1}, "mean_difference": -0.233, "mean_absolute_difference_as_percent_of_the_mean_size": 0.4, "mean_absolute_difference_in_changes_between_members_as_percent_of_their_mean_size": 22.2}, "LDA against r²SCAN+rVV10": {"on_each_member's_sign": {"agree": 3, "disagree": 0}, "on_each_pair's_order": {"agree": 2, "disagree": 0, "too_close_to_tell": 1}, "mean_difference": -0.467, "mean_absolute_difference_as_percent_of_the_mean_size": 0.7, "mean_absolute_difference_in_changes_between_members_as_percent_of_their_mean_size": 11.1}}}]}